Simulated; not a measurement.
{"formula": "AgHg2I", "space_group": "R3m", "property": "band gap", "method": {"name": "HSE06, without phonons or spin–orbit coupling, but for the values that name the coupling", "program": "dft", "known_error": "In our tests on 80 compounds of Cu or Ag, HSE06 missed the measured gap by 0.35 eV on average, and was usually too narrow."}, "notes": ["HSE06's band edges were sought on its k-mesh, at points where the ground state's bands lie at or near their edges, and where its own levels pointed to a narrower gap. So a place that symmetry doesn't fix is usually taken from those bands, and is only rough.", "The change that spin–orbit coupling makes to the gap is from HSE06 made self-consistent with it.", "Coordinates of k are in the reciprocal axes of the conventional cell.", "The remaining notes are on the crystal's structure and ground state.", "The ground state's two gaps alone don't show whether spin–orbit coupling has inverted the bands."], "caution": "The crystal's structure or ground state is in some doubt; see the notes after the results.", "values": {"band_gap_eV": 0.59, "gap_type": "indirect", "valence_top_at": "Γ", "conduction_bottom_at": "near k = (0.32, 0.32, 0)", "least_direct_gap_eV": 0.72, "least_direct_gap_at": "Γ", "band_gap_with_spin_orbit_eV": 0.39, "least_direct_gap_with_spin_orbit_eV": 0.68}, "structure": {"cell": {"a": 4.897, "c": 19.727}, "sites": [["Ag", "3a", 0, 0, 0], ["Hg", "3a", 0, 0, 0.143], ["Hg", "3a", 0, 0, 0.8538], ["I", "3a", 0, 0, 0.6564]], "relaxed_in": "r²SCAN+rVV10", "starting_structure": "a calculated one from the Alexandria database"}, "ground_state": {"method": "r²SCAN+rVV10", "program": "dft", "energy_above_hull_meV_per_atom": 120, "band_gap_eV": 0.49, "band_gap_with_spin_orbit_eV": 0.29, "magnetic_order": "none"}, "notes_on_the_results": {"notes": ["The remaining notes are on the crystal's structure and ground state.", "Another structure of this formula, one from Alexandria in space group Cm, lies 52 meV per atom below the crystal."]}, "run_times": {"this_property": ["HSE06 single point with band energies (4 atoms, 108 k-points, bands at 2 k-points): 16 s on 16 vCPUs (AMD EPYC).", "HSE06 single point (4 atoms, 108 k-points): 20 s on 16 vCPUs (Intel Xeon).", "HSE06+SOC single point with band energies, 2 runs (4 atoms, 108 k-points): 2.7 min (bands at 3 k-points) and 3.0 min (bands at 1 k-point) on 16 vCPUs.", "Together these used 1.7 vCPU-hours."]}}